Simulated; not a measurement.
{"formula": "C4H11NO2", "space_group": "P2_1/c", "property": "orbital make-up of the electronic states", "method": {"name": "r²SCAN+rVV10, with Löwdin's projections of the states", "program": "our DFT code", "known_error": "In our tests on 61 crystals, our DFT code and VASP agreed within 0.05 eV on a centre and 1 point on a share nine times in ten, but another choice of orbitals often changes a share by 10 to 60% of itself, and typically moves a centre by 0.1 eV, or by 0.3 for an early metal's d and 0.7 for a metal's p."}, "notes": ["Our DFT code projects the states on free atoms' orbitals, made orthogonal by Löwdin's method, and our own script averages over energy, so counts and shares are approximate.", "A shell's centre is the mean energy of the middle 80% of its filled states, over all its element's atoms, and its marks are the means around their 10% and 90% points. Its count includes its share of the bonds, so a formally empty shell has one too.", "Energies are from the valence-band top, and states are counted down to −12 eV. A shell may have gaps between its marks, so its centre is a mean and needn't be a level. Weight in a distant band can pull a mark far out, and the centre too.", "The shares of the highest filled and the lowest empty state are means over any states that are degenerate with them. Those within 0.3 eV can differ, since a flatter band nearby can outweigh that state.", "The remaining notes are on the crystal's structure and ground state.", "In a crystal of molecules, the gap in r²SCAN+rVV10 was typically 35 to 45% narrower than by G₀W₀ in our tests."], "caution": "Some of these results are doubtful; see the notes after them.", "structure": {"cell": {"a": 5.919, "b": 10.5, "c": 10.301, "beta": 123.67}, "sites": [["C", "4e", 0.0326, 0.1416, 0.3712], ["C", "4e", 0.0848, 0.1495, 0.2418], ["C", "4e", 0.1692, 0.6076, 0.4119], ["C", "4e", 0.3296, 0.0683, 0.2811], ["H", "4e", -0.0145, 0.0428, 0.3833], ["H", "4e", -0.0024, 0.1597, 0.7065], ["H", "4e", 0.1448, 0.7009, 0.1627], ["H", "4e", 0.1415, 0.6186, 0.5078], ["H", "4e", 0.2142, 0.5077, 0.4066], ["H", "4e", 0.2117, 0.2013, 0.5918], ["H", "4e", 0.317, 0.191, 0.8295], ["H", "4e", 0.3431, 0.6649, 0.4362], ["H", "4e", 0.3615, 0.079, 0.1861], ["H", "4e", 0.4602, 0.6017, 0.875], ["H", "4e", 0.511, 0.1046, 0.3886], ["O", "4e", 0.263, 0.1871, 0.5127], ["O", "4e", 0.2838, 0.5606, 0.7997], ["N", "4e", 0.1508, 0.2187, 0.725]], "relaxed_in": "r²SCAN+rVV10", "starting_structure": "a measured one from the Crystallography Open Database"}, "values": {"filled_shells": {"C 2p": {"electrons_per_atom": 2.9, "centre_eV": -4.75, "lower_mark_eV": -8.7, "upper_mark_eV": -1.8}, "H 1s": {"electrons_per_atom": 0.7, "centre_eV": -5.49, "lower_mark_eV": -10.9, "upper_mark_eV": -1.6}, "O 2p": {"electrons_per_atom": 4.8, "centre_eV": -3.43, "lower_mark_eV": -8.0, "upper_mark_eV": -0.5}, "N 2p": {"electrons_per_atom": 4.1, "centre_eV": -4.26, "lower_mark_eV": -7.9, "upper_mark_eV": -0.5}}, "shares_within_0.3_eV_of_the_valence_band_top_percent": {"O 2p": 33, "N 2p": 32, "C 2p": 22, "H 1s": 9, "the rest": 5}, "shares_within_0.3_eV_of_the_conduction_band_bottom_percent": {"H 1s": 45, "C 2p": 13, "N 2p": 1, "O 2p": 1, "the rest": 40}, "shares_of_the_highest_filled_state_percent": {"N 2p": 38, "C 2p": 25, "O 2p": 25, "H 1s": 6, "the rest": 6}, "shares_of_the_lowest_empty_state_percent": {"H 1s": 46, "C 2p": 12, "N 2p": 1, "the rest": 40}}, "ground_state": {"method": "r²SCAN+rVV10", "program": "our DFT code", "energy_above_hull_meV_per_atom": 115, "magnetic_order": "none"}, "notes_on_the_results": {"notes": ["What a shell has below the lowest energy that is counted, as in the 2s bands of N, O and F, is left out, so its count can be short. That limit may run through a band here, so the marks and centres of H 1s may depend on it.", "The rest of the states lies in shells that aren't named, such as most elements' outer s, or in no orbital, as between the atoms. At the conduction-band bottom it is so large that the named shells are a poor description.", "The remaining notes are on the crystal's structure and ground state.", "Its volume ends 7% smaller than in the measured structure from which it began. The calculation leaves out thermal and zero-point expansion."]}, "run_times": {"this_property": ["Our DFT code, r²SCAN+rVV10 single point with density of states (72 atoms, 45 k-points, 420-point k-mesh for the density of states): 2.1 min on 16 vCPUs (AMD EPYC)."]}}